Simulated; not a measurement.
{"material": "Pt(001) on IrO₂(110) (rutile structure)", "family": "metal films on metallic oxides", "design": {"metal": "Pt(001)", "substrate": "IrO2(110)"}, "interface": "Pt(001) on IrO₂(110) (rutile structure)", "metal_structure": "fcc", "model": "A clean film on a clean face, at 0 K. It is strained to a common cell with at least six of its atoms to a layer, and never to a smaller one or a multiple of that, even where the two lattices match, so it usually meets the face at many different sites. The work of adhesion is the work to part them, or twice the metal's surface energy if that is less. The contact angle follows from it by the Young–Dupré equation.", "method": "r²SCAN+rVV10 with PAW at 450 eV, in the DFT code. The learned potential PET-MAD searched for the face's reconstruction and the film's placing, and DFT relaxed the lowest that it found, with the ceramic's lower half held and the film's outer layers rigid. There is no dipole correction. Each material's crystal and surface energy, and an insulator's band edges, were calculated once beforehand, and aren't among this design's timed runs.", "check_against_measurements": {"summary": "No measurement of wetting was found for these crystals, so the values are unchecked. On insulating oxides and halides, the same method's changes were 0.73 J/m² off, against 0.84 for predicting none.", "properties": {}}, "known_limit": "There is no Hubbard U, and no spin unless the metal is a magnet, so the oxide's metal ions at the cut face may be poorly described.", "work_of_adhesion_J_per_m2": 2.34, "work_to_part_J_per_m2": 2.34, "work_to_part_before_sides_relax_J_per_m2": 2.91, "work_to_part_by_PET_MAD_J_per_m2": 1.62, "contact_angle_degrees": 94, "metal_surface_energy_J_per_m2": 2.5, "ceramic_surface_energy_mean_of_both_faces_J_per_m2": 2.08, "first_layer_above_highest_ceramic_atom_angstrom": 1.56, "first_layer_to_nearest_ceramic_atom": {"Pt–O": {"least_angstrom": 1.98, "mean_angstrom": 2.47}, "Pt–Ir": {"least_angstrom": 2.61, "mean_angstrom": 3.04}}, "in_the_top_angstrom_of_a_cell_of_the_bare_face": "1 O", "area_angstrom2": 99.9, "film_principal_strains": [0.0438, -0.0444], "angle_as_laid_between_film_shortest_in_plane_bond_and_face_shortest_repeat_degrees": 31.0, "k_mesh": [4, 2, 1], "crystals": ["IrO₂ is indexed in P42/mnm, with a = 4.473 Å, c = 3.159 Å, as DFT relaxed it. It started from the Crystallography Open Database's entry 2101854, which PET-MAD relaxed first."], "structure_relaxed_by_PET_MAD": {"cell_angstrom": [[-6.326, 0.0, 0.0], [0.0, -15.796, 0.0], [0.0, 0.0, 27.388]], "elements": ["O", "O", "O", "O", "O", "O", "O", "O", "O", "O", "O", "O", "O", "O", "O", "Ir", "Ir", "Ir", "Ir", "Ir", "Ir", "Ir", "Ir", "Ir", "Ir", "O", "O", "O", "O", "O", "O", "O", "O", "O", "O", "O", "O", "O", "O", "O", "O", "O", "O", "O", "O", "Ir", "Ir", "Ir", "Ir", "Ir", "Ir", "Ir", "Ir", "Ir", "Ir", "O", "O", "O", "O", "O", "O", "O", "O", "O", "O", "O", "O", "O", "O", "O", "O", "O", "O", "O", "O", "Ir", "Ir", "Ir", "Ir", "Ir", "Ir", "Ir", "Ir", "Ir", "Ir", "O", "O", "O", "O", "O", "Pt", "Pt", "Pt", "Pt", "Pt", "Pt", "Pt", "Pt", "Pt", "Pt", "Pt", "Pt", "Pt", "Pt", "Pt", "Pt", "Pt", "Pt", "Pt", "Pt", "Pt", "Pt", "Pt", "Pt", "Pt", "Pt", "Pt", "Pt", "Pt", "Pt", "Pt", "Pt", "Pt", "Pt", "Pt", "Pt", "Pt", "Pt", "Pt", "Pt", "Pt", "Pt", "Pt", "Pt", "Pt", "Pt", "Pt", "Pt", "Pt", "Pt", "Pt", "Pt"], "positions_angstrom": [[-3.16, -12.636, 5.5], [-3.16, -9.477, 5.5], [-3.16, -6.317, 5.5], [-3.16, -3.158, 5.5], [-3.16, -15.795, 5.5], [-5.11, -11.056, 6.649], [-5.11, -7.897, 6.649], [-5.11, -4.738, 6.649], [-5.11, -1.579, 6.649], [-5.11, -14.216, 6.649], [-1.201, -11.056, 6.635], [-1.201, -7.897, 6.635], [-1.201, -4.738, 6.635], [-1.201, -1.579, 6.635], [-1.201, -14.215, 6.635], [-6.318, -12.636, 6.73], [-6.318, -9.477, 6.73], [-6.318, -6.318, 6.73], [-6.318, -3.158, 6.73], [-6.318, -15.795, 6.73], [-3.156, -11.056, 6.664], [-3.156, -7.897, 6.664], [-3.156, -4.738, 6.664], [-3.156, -1.579, 6.664], [-3.156, -14.215, 6.664], [-3.156, -12.636, 7.898], [-3.156, -9.477, 7.898], [-3.156, -6.318, 7.898], [-3.156, -3.159, 7.898], [-3.156, -15.795, 7.898], [-0.038, -12.637, 8.64], [-0.038, -9.478, 8.64], [-0.038, -6.318, 8.64], [-0.038, -3.159, 8.64], [-0.038, -0.0, 8.64], [-1.953, -11.057, 9.856], [-1.953, -7.898, 9.856], [-1.953, -4.739, 9.856], [-1.953, -1.58, 9.856], [-1.953, -14.216, 9.856], [-4.373, -11.057, 9.856], [-4.373, -7.898, 9.856], [-4.373, -4.739, 9.856], [-4.373, -1.58, 9.856], [-4.373, -14.216, 9.856], [-3.163, -12.636, 9.856], [-3.163, -9.477, 9.856], [-3.163, -6.318, 9.856], [-3.163, -3.159, 9.856], [-3.163, 0.0, 9.856], [0.0, -11.057, 9.856], [0.0, -7.898, 9.856], [0.0, -4.739, 9.856], [0.0, -1.58, 9.856], [0.0, -14.216, 9.856], [-6.356, -12.647, 11.115], [-6.336, -9.475, 11.092], [-6.369, -6.331, 11.095], [-6.323, -3.157, 11.092], [-6.345, -0.006, 11.103], [-3.134, -12.643, 11.805], [-3.097, -9.473, 11.793], [-3.148, -6.33, 11.801], [-3.12, -3.167, 11.794], [-3.123, -0.003, 11.796], [-5.086, -11.074, 12.989], [-5.091, -7.949, 13.064], [-5.11, -4.76, 13.0], [-5.1, -1.638, 13.071], [-5.077, -14.262, 13.072], [-1.183, -11.104, 13.138], [-1.176, -7.923, 13.191], [-1.206, -4.802, 13.134], [-1.186, -1.618, 13.152], [-1.17, -14.254, 13.202], [0.061, -12.677, 13.157], [0.025, -9.526, 13.131], [0.046, -6.359, 13.124], [0.002, -3.217, 13.123], [0.045, -0.05, 13.152], [-3.146, -11.057, 13.001], [-3.14, -7.9, 13.025], [-3.172, -4.75, 13.01], [-3.148, -1.598, 13.01], [-3.131, -14.218, 13.022], [-3.269, -12.574, 14.306], [-3.136, -9.47, 14.201], [-3.337, -6.279, 14.28], [-3.197, -3.156, 14.237], [-3.14, 0.006, 14.187], [-2.534, -5.552, 16.037], [-0.258, -3.964, 15.636], [-4.207, -2.932, 15.983], [-3.776, -9.1, 16.039], [-1.252, -7.919, 16.066], [-5.467, -6.432, 15.611], [-2.171, -11.626, 16.017], [-6.203, -10.114, 15.661], [-3.275, -15.21, 16.066], [-0.799, -13.924, 15.854], [-4.896, -12.533, 15.716], [-1.699, -17.609, 16.104], [-5.815, -16.22, 15.694], [-4.545, -4.923, 17.898], [-2.095, -3.764, 17.933], [0.354, -2.497, 17.875], [-5.528, -8.554, 17.9], [-3.129, -7.359, 17.979], [-0.617, -6.098, 17.916], [-4.087, -11.016, 17.956], [-1.619, -9.85, 17.924], [-5.063, -14.595, 17.906], [-2.638, -13.459, 17.953], [-0.152, -12.215, 17.835], [-3.588, -17.06, 18.01], [-1.117, -15.815, 17.95], [-2.536, -5.556, 19.925], [-0.103, -4.341, 19.925], [-3.996, -3.126, 19.925], [-3.509, -9.201, 19.925], [-1.076, -7.986, 19.925], [-4.969, -6.771, 19.925], [-2.049, -11.631, 19.925], [-5.942, -10.416, 19.925], [-3.022, -15.276, 19.925], [-0.59, -14.061, 19.925], [-4.482, -12.846, 19.925], [-1.563, -17.707, 19.925], [-5.456, -16.492, 19.925], [-4.482, -4.949, 21.888], [-2.049, -3.734, 21.888], [0.384, -2.518, 21.888], [-5.456, -8.594, 21.888], [-3.023, -7.379, 21.888], [-0.59, -6.164, 21.888], [-3.996, -11.024, 21.888], [-1.563, -9.809, 21.888], [-4.969, -14.669, 21.888], [-2.536, -13.454, 21.888], [-0.103, -12.239, 21.888], [-3.509, -17.099, 21.888], [-1.076, -15.884, 21.888]]}, "structure_relaxed_by_DFT": {"cell_angstrom": [[-6.326, 0.0, 0.0], [0.0, -15.796, 0.0], [0.0, 0.0, 27.388]], "elements": ["O", "O", "O", "O", "O", "O", "O", "O", "O", "O", "O", "O", "O", "O", "O", "Ir", "Ir", "Ir", "Ir", "Ir", "Ir", "Ir", "Ir", "Ir", "Ir", "O", "O", "O", "O", "O", "O", "O", "O", "O", "O", "O", "O", "O", "O", "O", "O", "O", "O", "O", "O", "Ir", "Ir", "Ir", "Ir", "Ir", "Ir", "Ir", "Ir", "Ir", "Ir", "O", "O", "O", "O", "O", "O", "O", "O", "O", "O", "O", "O", "O", "O", "O", "O", "O", "O", "O", "O", "Ir", "Ir", "Ir", "Ir", "Ir", "Ir", "Ir", "Ir", "Ir", "Ir", "O", "O", "O", "O", "O", "Pt", "Pt", "Pt", "Pt", "Pt", "Pt", "Pt", "Pt", "Pt", "Pt", "Pt", "Pt", "Pt", "Pt", "Pt", "Pt", "Pt", "Pt", "Pt", "Pt", "Pt", "Pt", "Pt", "Pt", "Pt", "Pt", "Pt", "Pt", "Pt", "Pt", "Pt", "Pt", "Pt", "Pt", "Pt", "Pt", "Pt", "Pt", "Pt", "Pt", "Pt", "Pt", "Pt", "Pt", "Pt", "Pt", "Pt", "Pt", "Pt", "Pt", "Pt", "Pt"], "positions_angstrom": [[-3.16, -12.636, 5.5], [-3.16, -9.477, 5.5], [-3.16, -6.317, 5.5], [-3.16, -3.158, 5.5], [-3.16, -15.795, 5.5], [-5.11, -11.056, 6.649], [-5.11, -7.897, 6.649], [-5.11, -4.738, 6.649], [-5.11, -1.579, 6.649], [-5.11, -14.216, 6.649], [-1.201, -11.056, 6.635], [-1.201, -7.897, 6.635], [-1.201, -4.738, 6.635], [-1.201, -1.579, 6.635], [-1.201, -14.215, 6.635], [-6.318, -12.636, 6.73], [-6.318, -9.477, 6.73], [-6.318, -6.318, 6.73], [-6.318, -3.158, 6.73], [-6.318, -15.795, 6.73], [-3.156, -11.056, 6.664], [-3.156, -7.897, 6.664], [-3.156, -4.738, 6.664], [-3.156, -1.579, 6.664], [-3.156, -14.215, 6.664], [-3.156, -12.636, 7.898], [-3.156, -9.477, 7.898], [-3.156, -6.318, 7.898], [-3.156, -3.159, 7.898], [-3.156, -15.795, 7.898], [-0.038, -12.637, 8.64], [-0.038, -9.478, 8.64], [-0.038, -6.318, 8.64], [-0.038, -3.159, 8.64], [-0.038, -0.0, 8.64], [-1.953, -11.057, 9.856], [-1.953, -7.898, 9.856], [-1.953, -4.739, 9.856], [-1.953, -1.58, 9.856], [-1.953, -14.216, 9.856], [-4.373, -11.057, 9.856], [-4.373, -7.898, 9.856], [-4.373, -4.739, 9.856], [-4.373, -1.58, 9.856], [-4.373, -14.216, 9.856], [-3.163, -12.636, 9.856], [-3.163, -9.477, 9.856], [-3.163, -6.318, 9.856], [-3.163, -3.159, 9.856], [-3.163, 0.0, 9.856], [0.0, -11.057, 9.856], [0.0, -7.898, 9.856], [0.0, -4.739, 9.856], [0.0, -1.58, 9.856], [0.0, -14.216, 9.856], [-6.361, -12.648, 11.097], [-6.335, -9.475, 11.075], [-6.372, -6.33, 11.08], [-6.323, -3.158, 11.078], [-6.346, -0.004, 11.083], [-3.122, -12.644, 11.802], [-3.08, -9.469, 11.786], [-3.148, -6.329, 11.8], [-3.111, -3.168, 11.791], [-3.091, 0.002, 11.79], [-5.072, -11.074, 12.941], [-5.097, -7.955, 13.017], [-5.114, -4.767, 12.963], [-5.084, -1.645, 13.0], [-5.053, -14.266, 13.026], [-1.177, -11.108, 13.075], [-1.192, -7.927, 13.182], [-1.223, -4.797, 13.066], [-1.184, -1.619, 13.13], [-1.148, -14.247, 13.186], [0.077, -12.678, 13.119], [0.024, -9.535, 13.117], [0.028, -6.364, 13.1], [0.001, -3.227, 13.11], [0.059, -0.057, 13.132], [-3.137, -11.058, 12.977], [-3.15, -7.906, 13.003], [-3.185, -4.75, 12.99], [-3.136, -1.599, 12.982], [-3.107, -14.221, 13.001], [-3.249, -12.568, 14.277], [-3.125, -9.471, 14.177], [-3.366, -6.28, 14.253], [-3.196, -3.151, 14.207], [-3.073, 0.002, 14.156], [-2.476, -5.554, 15.965], [-0.245, -4.028, 15.668], [-4.293, -2.782, 15.886], [-3.859, -8.991, 15.968], [-1.239, -7.892, 15.99], [-5.362, -6.479, 15.586], [-2.168, -11.626, 15.941], [-6.221, -10.128, 15.664], [-3.34, -15.159, 16.012], [-0.853, -13.965, 15.882], [-4.956, -12.551, 15.633], [-1.706, -17.608, 16.04], [-5.813, -16.22, 15.675], [-4.537, -4.862, 17.772], [-2.112, -3.72, 17.863], [0.324, -2.443, 17.844], [-5.56, -8.516, 17.87], [-3.129, -7.31, 17.901], [-0.596, -6.055, 17.852], [-4.113, -10.969, 17.83], [-1.663, -9.796, 17.844], [-5.102, -14.554, 17.854], [-2.667, -13.406, 17.892], [-0.179, -12.145, 17.796], [-3.608, -17.019, 17.922], [-1.15, -15.799, 17.896], [-2.569, -5.503, 19.816], [-0.136, -4.288, 19.816], [-4.029, -3.073, 19.816], [-3.542, -9.148, 19.816], [-1.109, -7.933, 19.816], [-5.002, -6.718, 19.816], [-2.082, -11.578, 19.816], [-5.975, -10.363, 19.816], [-3.055, -15.223, 19.816], [-0.622, -14.008, 19.816], [-4.515, -12.793, 19.816], [-1.596, -17.654, 19.816], [-5.488, -16.438, 19.816], [-4.515, -4.896, 21.779], [-2.082, -3.68, 21.779], [0.351, -2.465, 21.779], [-5.489, -8.541, 21.779], [-3.056, -7.326, 21.779], [-0.622, -6.11, 21.779], [-4.029, -10.971, 21.779], [-1.596, -9.756, 21.779], [-5.002, -14.616, 21.779], [-2.569, -13.401, 21.779], [-0.136, -12.186, 21.779], [-3.542, -17.046, 21.779], [-1.109, -15.831, 21.779]]}, "run_times": ["search of a film's placings with PET-MAD (142 atoms): 97 s on 16 vCPUs (AMD EPYC).", "r²SCAN+rVV10 relaxation of a slab, 5 runs (52 to 142 atoms): 44 to 711 s each on 16 vCPUs (AMD EPYC, Intel Xeon)."]}